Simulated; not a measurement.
{"formula": "Ca3AuZn8", "space_group": "R3m", "property": "Bader charges", "method": {"name": "r²SCAN, with Bader's analysis of the density", "program": "our DFT code", "known_error": "In our tests on over 100 crystals, our DFT code's and VASP's mean charges of an element differed by 0.01 e in the median, and by about 0.3 e at most, in perchlorates, where our DFT code's match a calculation with all the electrons."}, "notes": ["Sites are numbered by element in the order of the structure's list, and are given only where an element's atoms differ by 0.05 e or more.", "A Bader charge is not an oxidation state: in a salt it's usually smaller, and in an alloy it also counts how the atoms share the space.", "Our own script averages the atoms' charges, and gives any maximum of the density on a bond between two like atoms of a non-metal or metalloid to those atoms.", "Electrons between the atoms, as in an electride, count as an atom's unless the density has a maximum there.", "The values leave out spin–orbit coupling."], "values": {"mean_charges_e": {"Ca": 1.3, "Au": -0.91, "Zn": -0.38}, "charges_of_unlike_sites_e": {"Ca1": 1.34, "Ca2": 1.28, "Ca3": 1.3, "Zn1": -0.09, "Zn2": -0.7, "Zn3": -0.44, "Zn4": -0.29}, "mean_basin_volumes_Å3": {"Ca": 13.7, "Au": 26.6, "Zn": 18.8}}, "structure": {"cell": {"a": 5.341, "c": 26.451}, "sites": [["Ca", "3a", 0, 0, 0], ["Ca", "3a", 0, 0, 0.1273], ["Ca", "3a", 0, 0, 0.5102], ["Au", "3a", 0, 0, 0.6296], ["Zn", "3a", 0, 0, 0.3154], ["Zn", "3a", 0, 0, 0.8181], ["Zn", "9b", 0.1672, 0.8328, 0.3977], ["Zn", "9b", 0.1673, 0.8327, 0.9005]], "relaxed_in": "r²SCAN", "starting_structure": "a calculated one from the Alexandria database"}, "ground_state": {"method": "r²SCAN", "program": "our DFT code", "energy_above_hull_meV_per_atom": 108, "magnetic_order": "none"}, "run_times": {"this_property": ["Our DFT code, r²SCAN single point with Bader charges (12 atoms, 500 k-points): 66 s on 4 vCPUs (Intel Xeon)."]}}